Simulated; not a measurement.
{"formula": "K2NaScF6", "space_group": "Fm-3m", "property": "Seebeck coefficient against doping and temperature", "of": {"carriers": "holes"}, "method": {"name": "Boltzmann equation at a constant relaxation time, on r²SCAN's bands with spin–orbit coupling", "program": "The DFT code and BoltzTraP2 26.3.1", "known_error": "In our only tests with gaps over 1 eV in r²SCAN, on three oxides and TiCoSb, whose gaps reach 2.2 eV, it fell short of all 14 measured coefficients, typically by a third."}, "notes": ["BoltzTraP2 interpolated the bands from 36 k-points that symmetry leaves distinct, and misses further points near the edges by about 1 meV.", "Each mass is that of one parabolic band with as many holes and the same conductivity or Seebeck coefficient.", "While one sign of carrier conducts, the coefficient depends on how the relaxation time changes with energy, and not on its length. The second set of values has scattering in proportion to the density of states, which in doped crystals missed measurements by more, nearly always falling short, and sometimes had the wrong sign.", "Doping only moves the Fermi level in the static crystal's bands, which is crude at 10²¹ per cm³. Phonon drag and polarons are left out, and whether the crystal can be so doped or so heated isn't calculated.", "The remaining notes are on the crystal's structure and ground state.", "The gap of a halide in r²SCAN is typically 25 to 35% too narrow, by our tests."], "caution": "Some of these results are doubtful; see the notes after them.", "structure": {"cell": {"a": 8.436}, "sites": [["K", "8c", 0.25, 0.25, 0.25], ["Na", "4a", 0, 0, 0], ["Sc", "4b", 0.5, 0.5, 0.5], ["F", "24e", 0.2622, 0, 0]], "relaxed_in": "r²SCAN", "starting_structure": "a measured one from the Crystallography Open Database"}, "values": {"net_doping_per_cm3": [1e+18, 1e+19, 1e+20, 1e+21], "seebeck_coefficient_microvolt_per_K": {"300 K": [827, 629, 431, 233], "600 K": [872, 674, 475, 276], "900 K": [903, 704, 506, 307]}, "seebeck_coefficient_with_scattering_by_density_of_states_microvolt_per_K": {"300 K": [797, 599, 402, 213], "600 K": [853, 655, 457, 258], "900 K": [883, 684, 486, 287]}, "conductivity_over_relaxation_time_1e18_per_ohm_m_s": {"300 K": [0.0053, 0.053, 0.53, 5.3], "600 K": [0.0044, 0.044, 0.44, 4.3], "900 K": [0.0034, 0.034, 0.34, 3.4]}, "fermi_level_below_the_valence_band_top_eV": {"300 K": [-0.19, -0.13, -0.07, 0.0], "600 K": [-0.42, -0.3, -0.18, -0.06], "900 K": [-0.68, -0.5, -0.32, -0.14]}, "conductivity_mass_in_electron_masses": {"300 K": [5.3, 5.3, 5.3, 5.4], "600 K": [6.5, 6.5, 6.5, 6.6], "900 K": [8.2, 8.2, 8.2, 8.4]}, "seebeck_mass_in_electron_masses": {"300 K": [13, 13, 13, 13], "600 K": [9.4, 9.4, 9.3, 9.0], "900 K": [7.9, 7.9, 7.9, 7.7]}, "highest_power_factor_over_relaxation_time_1e10_W_per_m_K2_s": {"300 K": 28, "600 K": 32, "900 K": 32}, "doping_at_that_power_factor_per_cm3": {"300 K": 1e+21, "600 K": 1e+21, "900 K": 1e+21}, "seebeck_coefficient_at_that_power_factor_microvolt_per_K": {"300 K": 233, "600 K": 276, "900 K": 307}, "gap_of_these_bands_eV": 7.9}, "ground_state": {"method": "r²SCAN", "program": "dft", "energy_above_hull_meV_per_atom": 0, "magnetic_order": "none"}, "notes_on_the_results": {"notes": ["The holes are so heavy that they may hop rather than move in bands, which the calculation assumes.", "The bands have a gap of 7.90 eV, against a gap of 7.92 eV without spin–orbit coupling.", "Within 0.3 eV of their top, the valence bands have maxima at Γ (one valley, shared by 2 bands), at Γ (one valley, 0.03 eV lower), at Γ (one valley, shared by 2 bands, 0.22 eV lower) and at Γ (one valley, 0.29 eV lower).", "The highest power factor is sought among the dopings of 10¹⁷ to 10²¹ per cm³ that give the coefficient the carriers' own sign, and leave the Fermi level within 0.5 eV of the gap. At 300, 600 and 900 K it is still rising at one of those limits."]}, "run_times": {"this_property": ["r²SCAN+SOC single point with band energies, 2 runs (10 atoms, 4×4×4 k-mesh): 8 s (bands at 20 k-points) and 9 s (bands at 38 k-points) on 16 vCPUs (AMD EPYC).", "r²SCAN+SOC single point with band energies (10 atoms, 4×4×4 k-mesh, bands at 6 k-points): 12 s on 4 vCPUs (Intel Xeon).", "BoltzTraP2, band interpolation and Boltzmann transport (10 atoms, 15 bands, 36 irreducible k-points): 8 s on 4 vCPUs (AMD EPYC).", "BoltzTraP2, band interpolation and search for valleys (10 atoms, 15 bands, 36 irreducible k-points): 4 s on 4 vCPUs (AMD EPYC).", "Together these used 6.1 vCPU-minutes."]}}